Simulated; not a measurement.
{"formula": "CsCaPO4", "space_group": "P2_1/m", "property": "relaxed structure and formation energy", "method": {"name": "r²SCAN", "program": "dft", "known_error": "On oxides and halides in our tests, it missed measured formation enthalpies by 0.07 eV per atom and volumes by 1% on average. Its competing phases and elements may have used any of our builds. Put on one zero, their energies agreed within 0.13 meV per atom in nine of ten, but about one magnetic run in fifty ended in another state."}, "notes": ["A learned potential took the relaxation's first steps, and DFT finished it. No distortion of lower symmetry was looked for, except any that an order of spins or orbitals brings, so the crystal may be unstable against one.", "The hull is built from a list of measured and predicted phases of these elements, in the same method. Most of those were relaxed by a learned potential and then loosely by DFT, which in a few left the potential's cell as it was.", "A label such as O1 counts that element's sites, in the structure's order.", "The formation energy is relative to bcc Cs, fcc Ca, black P (measured enthalpies usually start from red P or else from white P, which lies higher) and O₂ molecules.", "Our list of phases has no other structure of this formula, so none was compared.", "The gap in r²SCAN is typically 20 to 30% too narrow, by our tests."], "values": {"formation_energy_eV_per_atom": -2.851, "energy_above_hull_meV_per_atom": 0, "cohesive_energy_eV_per_atom": 5.35, "band_gap_eV": 5.7, "gap_is_direct": true, "least_direct_gap_eV": 5.7, "density_g_per_cm3": 3.7, "volume_Å3_per_atom": 17.19, "magnetic_order": "none", "dimensions_of_bonding": 3, "is_polar": false, "nearest_neighbours_Å": {"P–O": 1.54, "Ca–O": 2.35, "Cs–O": 3.01}, "neighbours": {"Cs": "9 O (8 at 3.01 to 3.32 and 1 at 3.81 Å) [2 more O at 4.35 Å]", "Ca": "8 O (6 at 2.35 to 2.50 and 2 at 3.04 Å) [1 more O at 3.36 Å]", "P": "4 O (2 at 1.54 and 2 at 1.55 Å)", "O1": "1 P at 1.54 Å, 1 Ca at 2.41 Å and 4 Cs (2 at 3.09, 1 at 3.28 and 1 at 3.81 Å)", "O2": "1 P at 1.54 Å, 3 Ca (1 at 2.35 and 2 at 3.04 Å) and 1 Cs at 3.01 Å", "O3": "1 P at 1.55 Å, 2 Ca at 2.35 and 2.50 Å and 2 Cs at 3.20 and 3.32 Å"}, "shortest_distances_of_other_pairs_Å": {"Ca–P": 2.93, "Cs–P": 3.66, "Ca–Ca": 3.72, "Cs–Ca": 3.86, "Cs–Cs": 3.99}, "lowest_mixture_of_other_formulas": [{"formula": "CsCa10(PO4)7", "space_group": "R3c", "share_of_atoms": 0.657, "formation_energy_eV_per_atom": -3.107, "structure_is_from": "the Materials Project"}, {"formula": "Cs3PO4", "space_group": "Pnma", "share_of_atoms": 0.343, "formation_energy_eV_per_atom": -2.348, "structure_is_from": "the Materials Project"}], "energy_above_that_mixture_meV_per_atom": -4}, "structure": {"cell": {"a": 5.59, "b": 5.738, "c": 7.899, "beta": 108.23}, "sites": [["Cs", "2e", 0.1991, 0.25, 0.4306], ["Ca", "2e", 0.2775, 0.25, 0.9626], ["P", "2e", 0.7262, 0.25, 0.8465], ["O", "2e", 0.8873, 0.25, 0.72], ["O", "2e", 0.9045, 0.25, 0.0404], ["O", "4f", 0.45, 0.5347, 0.1814]], "relaxed_in": "r²SCAN", "before_relaxation": {"source": "a calculated one from the Alexandria database", "space_group": "P2_1/m", "cell": {"a": 5.664, "b": 5.859, "c": 7.96, "beta": 108.01}, "sites": [["Cs", "2e", 0.1993, 0.25, 0.4281], ["Ca", "2e", 0.2797, 0.25, 0.9631], ["P", "2e", 0.731, 0.25, 0.8478], ["O", "2e", 0.8897, 0.25, 0.7197], ["O", "2e", 0.9096, 0.25, 0.0409], ["O", "4f", 0.4448, 0.5372, 0.1788]]}}, "notes_on_the_results": {"notes": ["Through its 8 O, Ca shares edges with 4 Ca and 4 P, and corners with 2 Ca. Through its 4 O, P shares edges with 4 Ca. That count leaves out Cs.", "The relaxed crystal is itself among the listed phases, one from Alexandria.", "No moments survive from a start with parallel spins.", "The band gap is direct, at Γ."]}, "run_times": {"relaxation_and_ground_state": ["The learned potential PET-MAD, first guess at the structure, which DFT may not use (14 atoms): 15 s on 4 vCPUs (AMD EPYC).", "r²SCAN single point, 2 runs (14 atoms): 12 s (36 k-points, spin-polarised) and 12 s (160 k-points) on 4 vCPUs (Intel Xeon).", "r²SCAN relaxation (14 atoms, 36 k-points, 6 steps): 37 s on 4 vCPUs (AMD EPYC 7R43).", "r²SCAN single point with band energies (14 atoms, 36 k-points, bands at 106 k-points): 13 s on 16 vCPUs (AMD EPYC).", "r²SCAN single point with band energies (14 atoms, 36 k-points, bands at 28 k-points): 14 s on 4 vCPUs (Intel Xeon 6975P-C).", "Together these used 9.5 vCPU-minutes."]}}